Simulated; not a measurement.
{"formula": "LaAsSe", "space_group": "Pnma", "property": "orbital make-up of the electronic states", "method": {"name": "r²SCAN+rVV10, with Löwdin's projections of the states", "program": "our DFT code", "known_error": "In our tests on 61 crystals, our DFT code and VASP agreed within 0.05 eV on a centre and 1 point on a share nine times in ten, but another choice of orbitals often changes a share by 10 to 60% of itself, and typically moves a centre by 0.1 eV, or by 0.3 for an early metal's d and 0.7 for a metal's p."}, "notes": ["Our DFT code projects the states on free atoms' orbitals, made orthogonal by Löwdin's method, and our own script averages over energy, so counts and shares are approximate.", "A shell's centre is the mean energy of the middle 80% of its filled states, over all its element's atoms, and its marks are the means around their 10% and 90% points. Its count includes its share of the bonds, so a formally empty shell has one too.", "Energies are from the Fermi level, and states are counted down to −12 eV, or −17 for La 5d, As 4s, As 4p and Se 4p. A shell may have gaps between its marks, so its centre is a mean and needn't be a level. Weight in a distant band can pull a mark far out, and the centre too.", "Densities of states are of both spins, and are converged to about 5%, except beside narrow peaks and in dips. Those at the Fermi level are averaged over about 0.1 eV, so beside a steep edge they take in its tail.", "The rest of the states lies in shells that aren't named, such as most elements' outer s, or in no orbital, as between the atoms. Most metals' empty p shells aren't projected on, so their neighbours' counts and shares take in part of that weight.", "The d shell of La is wide enough to take in part of the neighbours' states, so its weight in the filled states and at the Fermi level can be too high.", "The f shell of La is empty in the free atom, so its count is mixed in from other states, and its weight in the filled states and at the Fermi level depends much on the projection.", "These states are calculated without spin–orbit coupling, which would split Se 4p."], "caution": "The crystal's structure or ground state is in some doubt; see the notes after the results.", "structure": {"cell": {"a": 18.114, "b": 4.04, "c": 4.176}, "sites": [["La", "4c", 0.1413, 0.25, 0.2267], ["As", "4c", 0.0032, 0.25, 0.6908], ["Se", "4c", 0.3141, 0.25, 0.2295]], "relaxed_in": "r²SCAN+rVV10", "starting_structure": "a calculated one from the Alexandria database"}, "values": {"filled_shells": {"La 5d": {"electrons_per_atom": 1.9, "centre_eV": null, "lower_mark_eV": null, "upper_mark_eV": -0.9}, "La 4f": {"electrons_per_atom": 0.2, "centre_eV": -1.59, "lower_mark_eV": -3.6, "upper_mark_eV": -0.5}, "As 4s": {"electrons_per_atom": 1.7, "centre_eV": -10.31, "lower_mark_eV": -12.4, "upper_mark_eV": -6.0}, "As 4p": {"electrons_per_atom": 3.4, "centre_eV": null, "lower_mark_eV": null, "upper_mark_eV": -0.7}, "Se 4p": {"electrons_per_atom": 4.6, "centre_eV": -2.3, "lower_mark_eV": -3.7, "upper_mark_eV": -1.1}}, "states_at_the_fermi_level_per_eV_per_atom": 0.004, "mean_states_per_eV_per_atom_in_ranges_from_the_fermi_level": {"−1.5 to 0 eV": 0.6, "−0.3 to 0 eV": 0.076, "0 to 0.3 eV": 0.011, "0 to 1.5 eV": 0.13}, "shares_at_the_fermi_level_percent": {"As 4p": 51, "Se 4p": 23, "La 5d": 12, "As 4s": 6, "La 4f": 6, "the rest": 3}, "states_at_the_fermi_level_per_eV_per_atom_of_its_element": {"La 5d": 0.002, "La 4f": 0.001, "As 4s": 0.001, "As 4p": 0.006, "Se 4p": 0.003}}, "ground_state": {"method": "r²SCAN+rVV10", "program": "our DFT code", "energy_above_hull_meV_per_atom": 13, "magnetic_order": "none"}, "notes_on_the_results": {"notes": ["Part of La 5d lies far down, among the s bands, which pull its lower mark down to −11.2 eV, and can pull its centre too, which comes out at −3.20 eV, so neither is given as a value.", "Part of As 4p lies far down, among the s bands, which pull its lower mark down to −6.9 eV, and can pull its centre too, which comes out at −2.51 eV, so neither is given as a value.", "Within 1.5 eV of the Fermi level the density of states, per eV and atom and averaged over about 0.1 eV, is highest (1.13) at −1.45 eV. Unaveraged, it is under 0.002, as in a gap or a very light band, from about −0.17 to +0.17 eV.", "The remaining notes are on the crystal's structure and ground state.", "The crystal lies 13 meV per atom above another structure of this formula, one built by analogy with a form of CeAsSe, in space group Pnma too but with its atoms arranged differently.", "The ground state's bands, in r²SCAN+rVV10, touch or overlap only slightly, and that functional can close a real gap."]}, "run_times": {"this_property": ["Our DFT code, r²SCAN+rVV10 single point with density of states (12 atoms, 147 k-points, 1,024-point k-mesh for the density of states): 45 s on 16 vCPUs (AMD EPYC)."]}}